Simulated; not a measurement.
{"formula": "Au2SiS3", "space_group": "Pnnm", "property": "Mössbauer parameters", "of": {"nucleus": "197Au"}, "method": {"name": "r²SCAN+rVV10", "program": "dft", "known_error": "Those of linear gold(I) were 11 to 38% too small, and those of square-planar gold(III) up to 1.9 mm/s off, most of all where the measured one is near zero."}, "notes": ["Spin–orbit coupling is left out, which can move the gradients at and beside Au. In our tests it moved some heavy elements' by next to nothing, and Bi's in Bi₂Se₃ by over half.", "The remaining notes are on the crystal's structure and ground state.", "The gap in r²SCAN+rVV10 is typically 20 to 30% too narrow, by our tests.", "With spin–orbit coupling a gap in r²SCAN+rVV10 is usually too narrow, so it needn't be nearer the real one than the gap without."], "values": {"sites": {"Au1": {"isomer_shift_mm_per_s": null, "quadrupole_splitting_mm_per_s": -3.94, "Vzz_1e21_V_per_m2": -36.4, "asymmetry": 0.34, "Vzz_axis": "towards a neighbouring S"}, "Au2": {"isomer_shift_mm_per_s": null, "quadrupole_splitting_mm_per_s": -4.92, "Vzz_1e21_V_per_m2": -45.7, "asymmetry": 0.3, "Vzz_axis": "towards a neighbouring S"}}}, "structure": {"cell": {"a": 5.978, "b": 7.781, "c": 11.595}, "sites": [["Au", "4e", 0, 0, 0.1269], ["Au", "4f", 0, 0.5, 0.3492], ["Si", "4g", 0.3685, 0.3475, 0], ["S", "4g", 0.2754, 0.6144, 0], ["S", "8h", 0.2491, 0.7286, 0.3442]], "relaxed_in": "r²SCAN+rVV10", "starting_structure": "a guess, made by putting other elements into another crystal's structure, and relaxing or resizing it with learned potentials"}, "ground_state": {"method": "r²SCAN+rVV10", "program": "dft", "energy_above_hull_meV_per_atom": 60, "magnetic_order": "none"}, "notes_on_the_results": {"notes": ["The parameters are for atoms at rest. Velocities are for the γ ray of 77.3 keV. The splitting has the sign of eQVzz, for the ground level's tabulated quadrupole moment Q of +547 mb (Stone, IAEA, INDC(NDS)-0833, 2021). A site's number counts its element's sites in the structure's order.", "At Au1 the isomer shift comes out as +0.65 mm/s.", "At Au2 the isomer shift comes out as +1.46 mm/s.", "By Löwdin's projections in the DFT code, Au1's d orbitals hold 9.72 electrons, and dxy + dx²−y² − (dxz + dyz)/2 − dz² is +0.21, with z along the axis of Vzz; Au2's d orbitals hold 9.70 electrons, and dxy + dx²−y² − (dxz + dyz)/2 − dz² is +0.22, with z along the axis of Vzz. These counts move charge from anions to cations, so they compare only between sites with like neighbours, and to about 0.03 electron. A positive imbalance makes Vzz more positive, but uneven p orbitals, which aren't counted, often outweigh it.", "The isomer shift is against a source in Pt, from the density at the nucleus by a straight line that is fitted to the measured shifts of 12 sites. It misses those by nearly a fifth of their range, so the shift isn't given as a value.", "The remaining notes are on the crystal's structure and ground state.", "The crystal's relaxation began in space group P2_1/c with 24 atoms in the primitive cell, and ended within 0.03 Å of the higher symmetry of space group Pnnm."]}, "run_times": {"this_property": ["r²SCAN+rVV10 single point with electric field gradients (24 atoms, 80 k-points): 30 s on 4 vCPUs (Intel Xeon).", "r²SCAN+rVV10 single point (24 atoms, 80 k-points): 26 s on 16 vCPUs (Intel Xeon).", "Together these used 8.9 vCPU-minutes."]}}